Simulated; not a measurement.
{"formula": "TlCeVCl6", "space_group": "P-31c", "property": "effective masses", "method": {"name": "r²SCAN+U+rVV10 without spin–orbit coupling or phonons, as the bare bands' conductivity masses, averaged over each edge's carriers at 300 K", "program": "The DFT code and BoltzTraP2 26.3.1"}, "notes": ["A carrier's mass is the harmonic mean over directions.", "The distance to the next band is the least at one k-point, among the states within 0.1 eV of the edge.", "Spin–orbit coupling on its heavy atoms can change the masses markedly.", "The moments are held in their order, which a real crystal may have lost at 300 K. Another order, even of nearly the same energy, can halve or double a heavy mass.", "Values are capped at 50 mₑ. A heavier mass is only rough, and the interpolation's noise can make it far too light.", "These masses can depend strongly on the U, and with the same U two codes differed by a quarter in one of our tests. Real carriers in such a crystal may hop as small polarons, which are left out.", "The remaining notes are on the crystal's structure and ground state.", "r²SCAN leaves the 4f electron of trivalent Ce at the Fermi level, which can make an insulator a metal. A partly filled 4f shell has several states in r²SCAN, and a calculation can end in one that is up to 0.1 eV per atom above the lowest.", "The ground state leaves out spin–orbit coupling, which may narrow its gap.", "Beside the open 4f shell of trivalent Ce, Eu or Yb, the gap in r²SCAN+U+rVV10 usually opens at the 4f levels, and was 4 to 8 times too narrow in our tests on five oxides.", "r²SCAN+U+rVV10 can choose the wrong magnetic order, or give one to a crystal that really has none."], "caution": "Some of these results are doubtful; see the notes after them.", "values": {"electron_mass_mₑ": "over 50", "electron_masses_by_direction_mₑ": {"in the ab plane": "over 50", "along c": "over 50"}, "electron_density_of_states_mass_mₑ": 36, "effective_density_of_conduction_states_at_300_K_per_cm3": 5.5e+21, "distance_to_the_next_conduction_band_of_its_spin_eV": 0.0, "hole_mass_mₑ": "over 50", "hole_masses_by_direction_mₑ": {"in the ab plane": "over 50", "along c": "over 50"}, "hole_density_of_states_mass_mₑ": 26, "effective_density_of_valence_states_at_300_K_per_cm3": 3.4e+21, "distance_to_the_next_valence_band_of_its_spin_eV": 0.0}, "structure": {"cell": {"a": 6.85, "c": 13.407}, "sites": [["Tl", "2b", 0, 0, 0], ["Ce", "2c", "1/3", "2/3", 0.25], ["V", "2d", "2/3", "1/3", 0.25], ["Cl", "12i", 0.0292, 0.3826, 0.6393]], "relaxed_in": "r²SCAN+U+rVV10 (U = 1 eV on V)", "starting_structure": "a calculated one from the Alexandria database"}, "ground_state": {"method": "r²SCAN+U+rVV10", "program": "dft", "energy_above_hull_meV_per_atom": 75, "magnetic_order": "antiferromagnetic"}, "notes_on_the_results": {"notes": ["Electrons: 480 mₑ in the ab plane and over 100000 along c, with a harmonic mean of 720. Their density-of-states mass, with all bands and valleys, is 36.5 mₑ. Two bands of one spin meet at the edge, to within 5 meV.", "Holes: 2300 mₑ in the ab plane and over 100000 along c, with a harmonic mean of 3400. Their density-of-states mass, with all bands and valleys, is 26.2 mₑ. Two bands of one spin meet at the edge, to within 5 meV.", "The gap of these bands, 1.21 eV, is well under HSE06's, 3.75, but HSE06 can overstate the gaps of such compounds, so either may be the nearer.", "The conduction band may be cerium's 4f, which r²SCAN misplaces.", "The magnetic cell is twice as large as the crystal's primitive cell. That folds the bands, so the next band can be the same one, brought from another wavevector.", "The interpolation failed our checks on a uniform k-mesh of 75 points, so these masses are from one of 1,296, with any finer points near the band edges.", "A check of the slopes at some points suggests that the interpolation makes the electrons about 9% too heavy."], "on_the_method": {"known_error": "We have no test on magnets or on bands as narrow as its electrons' and holes', whose masses depend strongly on the functional and the U, and whose real carriers often hop as small polarons."}}, "run_times": {"this_property": ["r²SCAN+U+rVV10 single point with band energies, 32 runs (36 atoms, 48 k-points, spin-polarised): from 3.0 min (bands at 1 k-point) to 25 min (bands at 320 k-points) on 16 vCPUs, summing to 6.1 h.", "r²SCAN+U+rVV10 single point with band energies, 4 runs (36 atoms, 48 k-points, spin-polarised): from 12 min (bands at 14 k-points) to 20 min (bands at 220 k-points) on 32 vCPUs (Intel Xeon), summing to 65 min.", "BoltzTraP2, band interpolation and Boltzmann transport, 4 runs (36 atoms, 16 bands): from 3 s (14 irreducible k-points) to 6 s (220 irreducible k-points) on 4 vCPUs, summing to 18 s.", "Together these used 133 vCPU-hours."]}}